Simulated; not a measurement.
{"formula": "C12H12CoN8O2", "space_group": "P2_1/c", "property": "band gap and magnetic moments under pressure", "method": {"name": "r²SCAN+rVV10, from cells of slightly less and more volume with the shape and atoms relaxed, at 0 K", "program": "dft", "known_error": "In our tests of r²SCAN on nine mostly stiff crystals without moments, the gap's dE/d ln V was on average 1.0 eV from the measured one and its dE/dP 7 meV per GPa, though a soft crystal's error per GPa can be many times that, and those tests say nothing of a magnet's slopes."}, "notes": ["The remaining notes are on the crystal's structure and ground state.", "r²SCAN makes azides too stable beside N₂. So an azide can seem stable though the real one would release energy by giving off N₂.", "Without a U, the gap in r²SCAN+rVV10 of a compound with moments on an open d shell can be several times too narrow.", "r²SCAN+rVV10 can choose the wrong magnetic order, or give one to a crystal that really has none."], "caution": "Some of these results are doubtful; see the notes after them.", "values": {"gap_slope_with_pressure_meV_per_GPa": -29.3, "gap_slope_with_log_volume_eV": 0.67, "least_direct_gap_slope_with_log_volume_eV": 0.44, "log_moment_slope_with_log_volume": -0.02, "hydrostatic_bulk_modulus_GPa": 23.0}, "structure": {"cell": {"a": 10.765, "b": 6.532, "c": 9.721, "beta": 109.25}, "sites": [["Co", "2a", 0, 0, 0], ["C", "4e", 0.1989, 0.1504, 0.6211], ["C", "4e", 0.2581, 0.0548, 0.2538], ["C", "4e", 0.3076, 0.0472, 0.7128], ["C", "4e", 0.3658, 0.1483, 0.3527], ["C", "4e", 0.3944, 0.1488, 0.8316], ["C", "4e", 0.4845, 0.5485, 0.5655], ["O", "4e", 0.3871, 0.7016, 0.5166], ["N", "4e", 0.0167, 0.7351, 0.6554], ["N", "4e", 0.0627, 0.7227, 0.2781], ["N", "4e", 0.1103, 0.6759, 0.402], ["N", "4e", 0.1742, 0.1516, 0.1389], ["H", "4e", 0.1299, 0.0733, 0.5285], ["H", "4e", 0.24, 0.6054, 0.7664], ["H", "4e", 0.3256, 0.6089, 0.1867], ["H", "4e", 0.2987, 0.6438, 0.4772], ["H", "4e", 0.4263, 0.0593, 0.4433], ["H", "4e", 0.4531, 0.0758, 0.1226]], "relaxed_in": "r²SCAN+rVV10", "starting_structure": "a measured one from the Crystallography Open Database"}, "ground_state": {"method": "r²SCAN+rVV10", "program": "dft", "energy_above_hull_meV_per_atom": 294, "band_gap_eV": 1.39, "magnetic_order": "antiferromagnetic"}, "notes_on_the_results": {"notes": ["With 2% less and more volume (steps of 0.02 in ln V), and the shape and atoms relaxed, in the same magnetic order, the pressure changes by +0.50 and −0.42 GPa, which is a bulk modulus of 23.0 GPa. Each 1% of volume changes a by 0.68%, b by 0.59% and c by −0.05%, and the angles too.", "The r²SCAN+rVV10 gap changes by −14 meV when squeezed and by +13 meV when stretched, so dE/d ln V is 0.67 eV and dE/dP is −29.3 meV per GPa.", "The least direct gap changes by −10 meV when squeezed and by +8 meV when stretched, so its dE/d ln V is 0.44 eV and its dE/dP is −19.0 meV per GPa.", "The integral of the spin density's size, which is 0.09 μB per atom, changes by +0.03% when squeezed and by −0.05% when stretched, so d ln m/d ln V is −0.02.", "Its elastic constants didn't settle whether the structure is mechanically stable, and these results are for it with its symmetry kept.", "A slope of under 1 eV in the volume is within the method's error, so even its sign is unsure.", "The remaining notes are on the crystal's structure and ground state.", "Its volume ends 6% smaller than in the measured structure from which it began."]}, "run_times": {"this_property": ["r²SCAN+rVV10 relaxation in a fixed cell, 7 runs (70 atoms, 60 k-points, spin-polarised): from 2.7 min (5 steps) to 7.0 min (11 steps) on 16 vCPUs (AMD EPYC), summing to 31 min.", "r²SCAN+rVV10 single point with band energies, 3 runs (70 atoms, 60 k-points, bands at 51 k-points, spin-polarised): 80 s to 2.5 min each on 16 vCPUs (AMD EPYC), summing to 6.4 min.", "Together these used 10 vCPU-hours."]}}